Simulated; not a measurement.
{"formula": "Li4Ta3NbO12", "space_group": "R3", "property": "core-level shift in X-ray photoemission", "of": {"line": "Li 1s", "reference": "lithium, in space group 229"}, "method": {"name": "r²SCAN without spin–orbit coupling, with a core electron taken out of one atom in a supercell of 80 atoms, and the valence electrons relaxed (ΔSCF). Our own script subtracts the reference crystal's result", "program": "VASP 6.6.1, with our DFT code and pydefect 0.10.1 for a charged supercell's images", "known_error": "In our tests on 16 lines of oxides with a gap, 11 shifts were 0.4 to 1.5 eV above the measured ones, by 1.1 on average, and the others, which were Ti's and those of the narrow-gap Bi₂O₂Se, were up to 0.8 below them."}, "notes": ["The hole leaves the supercell charged. The screening part includes a correction of +0.47 eV for its periodic images, with the electrons' permittivity of 4.7 that our DFT code gives in r²SCAN.", "Counted from the valence band's top, as the known error's measurements of such crystals are too, a shift tells as much of that top as of the atom's charge. Counted from the Fermi level, as most spectra are, the line would lie higher by up to that top's real distance from the conduction band. The top is r²SCAN's, whose error differs between kinds of state, so a small shift between two crystals with unlike tops may be the functional's.", "The sites of Li are numbered as the structure lists them, and a value without a site is the mean over its atoms.", "A positive shift is a higher binding energy than the reference's. The initial-state part is from the level's depth in the ground state, and the screening part is positive where the hole is screened less well than in the reference. Satellites, vibrations and surfaces are left out.", "The level's depth is from the crystal's own cell, and the screening part from two runs of the supercell with the same settings, with the hole and without. There the hole's atom is a species of its own, and the others may have softer PAW files.", "The reference was calculated at its measured structure.", "The remaining notes are on the crystal's structure and ground state.", "In a wide-gap oxide of Ti, V, Nb, Ta, Mo or W, the gap in r²SCAN is typically 0 to 15% below the measured edge of absorption, by our tests."], "values": {"binding_energy_from_the_valence_band_top_eV": 52.48, "binding_energy_shift_eV": -2.22, "initial_state_part_eV": -4.5, "screening_part_eV": 2.28, "binding_energy_from_the_valence_band_top_by_site_eV": {"Li1": 52.45, "Li2": 52.53, "Li3": 52.5, "Li4": 52.45}, "binding_energy_shift_by_site_eV": {"Li1": -2.25, "Li2": -2.17, "Li3": -2.2, "Li4": -2.25}, "initial_state_part_by_site_eV": {"Li1": -4.53, "Li2": -4.44, "Li3": -4.49, "Li4": -4.53}, "screening_part_by_site_eV": {"Li1": 2.28, "Li2": 2.27, "Li3": 2.29, "Li4": 2.28}, "counted_from": "the valence band's top", "reference_counted_from": "the Fermi level"}, "structure": {"cell": {"a": 5.136, "c": 27.638}, "sites": [["Li", "3a", 0, 0, 0], ["Li", "3a", 0, 0, 0.2489], ["Li", "3a", 0, 0, 0.4987], ["Li", "3a", 0, 0, 0.7482], ["Ta", "3a", 0, 0, 0.1405], ["Ta", "3a", 0, 0, 0.3905], ["Ta", "3a", 0, 0, 0.8904], ["Nb", "3a", 0, 0, 0.6402], ["O", "9b", 0.0459, 0.7025, 0.3567], ["O", "9b", 0.0469, 0.3439, 0.1067], ["O", "9b", 0.0469, 0.3436, 0.6066], ["O", "9b", 0.0471, 0.703, 0.8567]], "relaxed_in": "r²SCAN", "starting_structure": "an ordered model of a disordered alloy, made by putting other elements into a structure from the Materials Project or the Crystallography Open Database and relaxing it with the learned potential PET-OMat"}, "ground_state": {"method": "r²SCAN", "program": "our DFT code", "energy_above_hull_meV_per_atom": 1, "magnetic_order": "none"}, "run_times": {"this_property": ["Our DFT code, r²SCAN DFPT permittivity and Born charges with their ground state (20 atoms, 49 k-points, further k-points of its own for the field's response): 15 s on 16 vCPUs (AMD EPYC).", "pydefect, image-charge correction: 1 s on 4 vCPUs (AMD EPYC).", "Its runs, timed or not, include those on its reference."]}}